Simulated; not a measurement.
{"formula": "CdAlRhS4", "space_group": "P4_122", "property": "spin–orbit splittings at the band edges", "method": {"name": "r²SCAN with spin–orbit coupling", "program": "dft", "known_error": "In our tests on 11 semiconductors with no atom heavier than tellurium, r²SCAN's split-off energies were typically 5% under the measured ones (in Carrier and Wei, arXiv:cond-mat/0403409), while its gaps are usually too narrow, and its spin splittings have had only one test against measurement (Sakano et al., arXiv:1205.3005)."}, "notes": ["The bands, and so the gap, were made self-consistent with spin–orbit coupling, with no atom moved.", "Coordinates of k are in the reciprocal axes of the conventional cell.", "The remaining notes are on the crystal's structure and ground state.", "The gap in r²SCAN is typically 20 to 30% too narrow, by our tests."], "values": {"r²SCAN_gap_without_the_coupling_eV": 1.82, "r²SCAN_gap_with_the_coupling_eV": 1.81, "valence_top_at": "near k = (0.5, 0.04, 0)", "conduction_bottom_at": "near k = (0.5, 0.5, 0.37)", "valence_spin_splitting_meV": 8, "valence_spin_splitting_coefficient_α_eV_Å": 0.11, "conduction_spin_splitting_meV": 9}, "structure": {"cell": {"a": 7.233, "c": 10.233}, "sites": [["Cd", "4c", 0.2576, 0.2576, 0.375], ["Al", "4a", 0, 0.2456, 0], ["Rh", "4b", 0.5, 0.2472, 0], ["S", "8d", 0.0277, 0.2529, 0.7632], ["S", "8d", 0.2521, 0.4635, 0.9818]], "relaxed_in": "r²SCAN", "starting_structure": "a calculated one from the Open Quantum Materials Database"}, "ground_state": {"method": "r²SCAN", "program": "dft", "energy_above_hull_meV_per_atom": 0, "magnetic_order": "none"}, "notes_on_the_results": {"notes": ["Without the coupling, neither edge is a threefold level that lies clear of the other bands, so no split-off energy is given.", "Spins at the valence edge: the band's two branches lie 7.9 meV apart. The edge lies 0.036 Å⁻¹ from X, where time reversal makes them meet, and 2.4 meV higher than the band there. Near X they part by 2αk, with a linear coefficient α of 0.11 eV Å along [0 1 0] and 0.06 across it. The spins point towards the point or away from it, in a radial pattern, one way where k lies along [0 1 0] and the other way where it lies across that. Their component along any one axis makes up at most 68% of their squared length, with each direction of k weighted by its splitting squared. The points that are equivalent to it, or nearly, have other axes, and over them all the share is 43%. Rashba's pattern makes up 0% of the spins' squared length, with the same weights.", "Spins at the conduction edge: the band's two branches lie 8.7 meV apart. The edge lies 0.077 Å⁻¹ from A, where time reversal makes them meet, and 14 meV lower than the band there. That is more than the splitting, so the edge has been moved by something else, and no linear coefficient describes it."]}, "run_times": {"this_property": ["r²SCAN+SOC single point with band energies (28 atoms, 36 k-points, with a search for the band edges over many further k-points): 2.7 min on 16 vCPUs (Intel Xeon)."]}}